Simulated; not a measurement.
{"formula": "Cs3NaU3S8", "space_group": "R-3m", "property": "relaxed structure and formation energy", "method": {"name": "r²SCAN+rVV10", "program": "dft", "known_error": "On compounds of Pa to Cm in our tests, with or without rVV10, it missed over 50 measured formation enthalpies by 0.07 to 0.08 eV per atom and 147 volumes by 2.2% on average. Its competing phases and elements may have used any of our builds. Put on one zero, their energies agreed within 0.13 meV per atom in nine of ten, but about one magnetic run in fifty ended in another state."}, "notes": ["A learned potential took the relaxation's first steps, and DFT finished it. No distortion of lower symmetry was looked for, except any that an order of spins or orbitals brings, so the crystal may be unstable against one.", "The values with spin–orbit coupling rest on a further run, with no atom moved and the spins started along c. All the others leave it out. With Pa to Cm we haven't tested the coupling's effect on the formation energy against measurement, and it can differ much between functionals and between programs.", "The hull is built from a list of measured and predicted phases of these elements, in the same method. Most of those were relaxed by a learned potential and then loosely by DFT, which in a few left the potential's cell as it was.", "In our tests the cohesive energies of Th to Cm missed by up to 1 eV per atom.", "A label such as S1 counts that element's sites, in the structure's order.", "The formation energy is relative to bcc Cs, bcc Na, α-U and orthorhombic S₈.", "Our list of phases has no other structure of this formula, so none was compared.", "A partly filled 5f shell has several states in r²SCAN, and a calculation can end in one that is up to 0.1 eV per atom above the lowest, with another gap and another ranking of the magnetic orders.", "The moments on uranium are the spins alone, without the orbital moment, which opposes the spin and is usually as large or larger. The real moments on uranium, and their order, may be quite different, or they may vanish.", "Uranium has no stable isotope, so this crystal is radioactive.", "With spin–orbit coupling a gap in r²SCAN+rVV10 is usually too narrow, so it needn't be nearer the real one than the gap without.", "r²SCAN+rVV10 can choose the wrong magnetic order, or give one to a crystal that really has none."], "caution": "Some of these results are doubtful; see the notes after them.", "structure": {"cell": {"a": 8.157, "c": 23.989}, "sites": [["Cs", "9d", 0.5, 0, 0.5], ["Na", "3a", 0, 0, 0], ["U", "9e", 0.5, 0, 0], ["S", "6c", 0, 0, 0.2722], ["S", "18h", 0.1554, 0.8446, 0.6068]], "relaxed_in": "r²SCAN+rVV10", "before_relaxation": {"source": "a calculated one from the Alexandria database", "space_group": "R-3m", "cell": {"a": 8.176, "c": 24.26}, "sites": [["Cs", "9d", 0.5, 0, 0.5], ["Na", "3a", 0, 0, 0], ["U", "9e", 0.5, 0, 0], ["S", "6c", 0, 0, 0.273], ["S", "18h", 0.1543, 0.8457, 0.6076]]}}, "values": {"formation_energy_eV_per_atom": -1.722, "energy_above_hull_meV_per_atom": 19, "cohesive_energy_eV_per_atom": 4.8, "band_gap_eV": 0.52, "gap_is_direct": false, "least_direct_gap_eV": 0.58, "density_g_per_cm3": 5.02, "volume_Å3_per_atom": 30.72, "magnetic_order": "ferromagnetic", "kind_of_order_is_decided_in_this_method": false, "net_moment_μB_per_formula_unit": 6.0, "formation_energy_with_spin_orbit_eV_per_atom": -1.725, "band_gap_with_spin_orbit_eV": 0.41, "dimensions_of_bonding": 3, "is_polar": false, "nearest_neighbours_Å": {"U–S": 2.69, "Na–S": 2.89, "Cs–S": 3.46}, "neighbours": {"Cs": "6 S (2 at 3.46 and 4 at 3.54 Å)", "Na": "6 S at 2.89 Å [NaS₆ octahedron, angles 82 to 98°]", "U": "6 S (4 at 2.69 and 2 at 2.77 Å) [US₆ octahedron, angles 83 to 97°]", "S1": "3 U at 2.77 Å and 3 Cs at 3.46 Å", "S2": "2 U at 2.69 Å, 1 Na at 2.89 Å and 2 Cs at 3.54 Å"}, "lowest_mixture_of_other_formulas": [{"formula": "Cs2U2S5", "space_group": "Cmce", "share_of_atoms": 0.6, "formation_energy_eV_per_atom": -1.762, "structure_is_from": "Alexandria"}, {"formula": "Cs3NaU2S6", "space_group": "C2/m", "share_of_atoms": 0.267, "formation_energy_eV_per_atom": -1.717, "structure_is_from": "Alexandria"}, {"formula": "Na2US3", "space_group": "C2/m", "share_of_atoms": 0.133, "formation_energy_eV_per_atom": -1.694, "structure_is_from": "the Materials Project"}], "energy_above_that_mixture_meV_per_atom": 19}, "notes_on_the_results": {"notes": ["Another state ties with parallel spins, which are shown by convention.", "Through its 6 S, Na shares edges with 6 U. Through its 6 S, U shares edges with 2 Na and 4 U. That count leaves out Cs.", "The relaxed crystal is itself among the listed phases, one from Alexandria.", "The magnetic order is undecided, since the lowest states are too close to rank with confidence.", "The band gap is indirect, from Γ to a point near k = (0.34, 0.34, 0). Both edges of the gap belong to the majority spin. The least direct gap within one spin lies at a point near k = (0.34, 0.34, 0). r²SCAN puts the filled 5f levels of uranium too high and the empty ones too low, so the real gap may be much wider than r²SCAN's. Here k is in the reciprocal axes of the conventional cell.", "Spin–orbit coupling changes the gap by at most a third, and on average narrows the direct gaps by under a third of the least one, so the bands are taken not to be inverted by it."]}, "run_times": {"relaxation_and_ground_state": ["The learned potential PET-OMat, first guess at the structure, which DFT may not use (15 atoms): 8 s on 4 vCPUs (AMD EPYC).", "r²SCAN+rVV10 single point, 4 runs (15 atoms): from 14 s (3×3×3 k-mesh, light settings) to 25 s (25 k-points, spin-polarised) on 4 vCPUs (Intel Xeon), summing to 83 s.", "r²SCAN+rVV10 single point, 10 runs (spin-polarised): from 17 s (30 atoms, 16 k-points, light settings) to 83 s (60 atoms, 16 k-points, light settings) on 16 vCPUs (Intel Xeon), summing to 5.5 min.", "r²SCAN+rVV10 relaxation (15 atoms, 50 k-points, spin-polarised, 5 steps): 2.8 min on 16 vCPUs (Intel Xeon).", "r²SCAN+rVV10 single point with band energies, 4 runs (15 atoms, spin-polarised): from 9 s (3×3×3 k-mesh, bands at 16 k-points) to 32 s (98 k-points, bands at 15 k-points) on 16 vCPUs, summing to 89 s.", "r²SCAN+rVV10+SOC single point with band energies, 2 runs (15 atoms, 3×3×3 k-mesh): 30 s (with a search for the band edges over many further k-points) and 66 s (bands at 16 k-points) on 16 vCPUs (Intel Xeon).", "Together these used 3.1 vCPU-hours."]}}